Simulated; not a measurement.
{"formula": "ScTi4Co5", "space_group": "P4/mmm", "property": "electric field gradients and quadrupole couplings", "method": {"name": "r²SCAN", "program": "dft", "known_error": "In our tests on 74 crystals, none a known magnet or with a U, 83 quadrupole couplings lay typically 10% from the measured ones, but small ones can be far off, and in four salts with nearly degenerate d orbitals Fe's Mössbauer splittings were mostly 1.6 to 3 times too large."}, "notes": ["The gradients are for atoms at rest. Vzz is the tensor's principal value of largest size. A coupling is the size of eQVzz/h, for the isotope's tabulated quadrupole moment Q (Stone, IAEA, INDC(NDS)-0833, 2021). A site's number counts its element's sites in the structure's order.", "The gradients are those of the magnetic state, whose order, uneven filling of the orbitals or slight distortion can give a site a gradient or an asymmetry that the structure's symmetry forbids. Where it makes a site's atoms differ, the largest is given. An NQR line leaves out the hyperfine field of that order, which would split it.", "The remaining notes are on the crystal's structure and ground state.", "r²SCAN puts the magnetic metals Cr, Fe and Co too low in energy beside many of their compounds, so one that has been made can seem unstable, most of all where that element is among its competing phases.", "r²SCAN can give a metal moments that are too large, or that the real one lacks, and can choose the wrong order."], "structure": {"cell": {"a": 3.013, "c": 15.179}, "sites": [["Sc", "1a", 0, 0, 0], ["Ti", "2g", 0, 0, 0.2047], ["Ti", "2g", 0, 0, 0.402], ["Co", "1d", 0.5, 0.5, 0.5], ["Co", "2h", 0.5, 0.5, 0.1147], ["Co", "2h", 0.5, 0.5, 0.3054]], "relaxed_in": "r²SCAN", "starting_structure": "a calculated one from the Alexandria database"}, "values": {"sites": {"Sc": {"Vzz_1e21_V_per_m2": -1.67, "asymmetry": 0.0, "Vzz_axis": "along c", "isotope": "45Sc", "quadrupole_coupling_size_MHz": 8.88, "highest_NQR_line_MHz": 1.9}, "Ti1": {"Vzz_1e21_V_per_m2": 0.47, "asymmetry": 0.0, "isotope": "49Ti", "quadrupole_coupling_size_MHz": 2.83, "highest_NQR_line_MHz": 0.607}, "Ti2": {"Vzz_1e21_V_per_m2": 0.15, "asymmetry": 0.0, "isotope": "49Ti", "quadrupole_coupling_size_MHz": 0.916, "highest_NQR_line_MHz": 0.196}, "Co1": {"Vzz_1e21_V_per_m2": -0.57, "asymmetry": 0.0, "isotope": "59Co", "quadrupole_coupling_size_MHz": 5.8, "highest_NQR_line_MHz": 1.24}, "Co2": {"Vzz_1e21_V_per_m2": 0.78, "asymmetry": 0.0, "isotope": "59Co", "quadrupole_coupling_size_MHz": 7.96, "highest_NQR_line_MHz": 1.7}, "Co3": {"Vzz_1e21_V_per_m2": -1.04, "asymmetry": 0.0, "isotope": "59Co", "quadrupole_coupling_size_MHz": 10.5, "highest_NQR_line_MHz": 2.25}}}, "ground_state": {"method": "r²SCAN", "program": "dft", "energy_above_hull_meV_per_atom": 2, "magnetic_order": "ferromagnetic"}, "notes_on_the_results": {"notes": ["At Ti1, Ti2, Co1, Co2 and Co3, a coarser mesh of k-points may change the gradient by up to a quarter, or by 0.04 × 10²¹ V/m² where it is small."]}, "run_times": {"this_property": ["r²SCAN single point with electric field gradients, 2 runs (10 atoms, spin-polarised): 50 s (1,350 k-points) and 85 s (2,888 k-points) on 16 vCPUs (AMD EPYC)."]}}